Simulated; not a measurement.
{"formula": "YCu3Ga2", "space_group": "Cmmm", "property": "orbital make-up of the electronic states", "method": {"name": "r²SCAN, with Löwdin's projections of the states", "program": "our DFT code", "known_error": "In our tests on 61 crystals, our DFT code and VASP agreed within 0.05 eV on a centre and 1 point on a share nine times in ten, but another choice of orbitals often changes a share by 10 to 60% of itself, and typically moves a centre by 0.1 eV, or by 0.3 for an early metal's d and 0.7 for a metal's p."}, "notes": ["Our DFT code projects the states on free atoms' orbitals, made orthogonal by Löwdin's method, and our own script averages over energy, so counts and shares are approximate.", "A shell's centre is the mean energy of the middle 80% of its filled states, over all its element's atoms, and its marks are the means around their 10% and 90% points. Its count includes its share of the bonds, so a formally empty shell has one too.", "Energies are from the Fermi level, and states are counted down to −12 eV, or −17 for Y 4d, Ga 4s and Ga 4p. A shell may have gaps between its marks, so its centre is a mean and needn't be a level. Weight in a distant band can pull a mark far out, and the centre too.", "Densities of states are of both spins, and are converged to about 5%, except beside narrow peaks and in dips. Those at the Fermi level are averaged over about 0.1 eV, so beside a steep edge they take in its tail.", "The rest of the states lies in shells that aren't named, such as most elements' outer s, or in no orbital, as between the atoms. Most metals' empty p shells aren't projected on, so their neighbours' counts and shares take in part of that weight.", "The d shell of Y is wide enough to take in part of the neighbours' states, so its weight in the filled states and at the Fermi level can be too high."], "caution": "The crystal's structure or ground state is in some doubt; see the notes after the results.", "structure": {"cell": {"a": 5.181, "b": 8.74, "c": 4.096}, "sites": [["Y", "2a", 0, 0, 0], ["Cu", "2c", 0.5, 0, 0.5], ["Cu", "4i", 0, 0.3377, 0], ["Ga", "4f", 0.25, 0.25, 0.5]], "relaxed_in": "r²SCAN", "starting_structure": "a calculated one, made by putting other elements into a structure from the Materials Project or the Crystallography Open Database and relaxing it with the learned potential PET-OMat"}, "values": {"filled_shells": {"Y 4d": {"electrons_per_atom": 2.2, "centre_eV": -2.42, "lower_mark_eV": -6.6, "upper_mark_eV": -0.3}, "Cu 3d": {"electrons_per_atom": 9.7, "centre_eV": -3.38, "lower_mark_eV": -4.4, "upper_mark_eV": -2.3}, "Ga 4s": {"electrons_per_atom": 1.1, "centre_eV": -7.18, "lower_mark_eV": -9.8, "upper_mark_eV": -2.3}, "Ga 4p": {"electrons_per_atom": 2.7, "centre_eV": -3.42, "lower_mark_eV": -7.5, "upper_mark_eV": -0.6}}, "states_at_the_fermi_level_per_eV_per_atom": 0.34, "mean_states_per_eV_per_atom_in_ranges_from_the_fermi_level": {"−1.5 to 0 eV": 0.47, "−0.3 to 0 eV": 0.38, "0 to 0.3 eV": 0.31, "0 to 1.5 eV": 0.27}, "shares_at_the_fermi_level_percent": {"Ga 4p": 34, "Y 4d": 32, "Cu 3d": 15, "Ga 4s": 3, "the rest": 17}, "states_at_the_fermi_level_per_eV_per_atom_of_its_element": {"Y 4d": 0.64, "Cu 3d": 0.099, "Ga 4s": 0.029, "Ga 4p": 0.35}}, "ground_state": {"method": "r²SCAN", "program": "our DFT code", "energy_above_hull_meV_per_atom": 0, "magnetic_order": "none"}, "notes_on_the_results": {"notes": ["Within 1.5 eV of the Fermi level the density of states, per eV and atom and averaged over about 0.1 eV, is highest (0.55) at −1.40 eV. Within 1.5 eV of the Fermi level it is lowest (0.23) at +1.00 eV.", "The remaining notes are on the crystal's structure and ground state.", "Learned potentials relaxed some other structures of this formula and put them higher, and DFT didn't calculate them, so one may still be lower."]}, "run_times": {"this_property": ["Our DFT code, r²SCAN single point with density of states (6 atoms, 576 k-points, 3,600-point k-mesh for the density of states): 18 s on 16 vCPUs (AMD EPYC)."]}}